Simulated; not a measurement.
{"step": "Rh(acac)(cod)* → Rh(CH3C(O)CHC(CH2)O)(cod)* + H*", "covered_by": "Si*, 8 in the cell, or 4.5 a nm²", "abbreviations": {"acac": "acetylacetonate, C5H7O2", "cod": "1,5-cyclooctadiene, C8H12"}, "face": "Rh(211)", "about": "Part of a network of reactions for the thermal atomic layer deposition of Rh on itself. The slab was cut from the crystal at rev-vdW-DF2's lattice (a = 3.811 Å), and is 8.4 Å thick, with its lowest 50% of atoms held. It has (111) terraces three atoms wide, between (100) steps. In rev-vdW-DF2's tests of this slab with Cl, CO and an adatom, a finer k-mesh than the energies' moved an energy of adsorption by up to 0.02 eV (1.3%), a wider cell (where the site was the same) by 0.006 eV (0.4%), and more held layers by 0.03 eV (1.7%), where the percentages are of those energies' mean size. The clean slab has no moment in rev-vdW-DF2, but r²SCAN+rVV10 has a magnetic state that is 2 meV an atom lower, which isn't used.", "method": "Plane-wave PAW DFT in our DFT code. rev-vdW-DF2 made the structures and vibrations, from starts that learned potentials proposed, and r²SCAN+rVV10, optB88-vdW and RPBE are single points on those structures. optB88-vdW is close kin to rev-vdW-DF2, so their agreement shows little. RPBE has no dispersion, so it binds large fragments too weakly, to the slab and to each other. A star marks what is adsorbed. Energies are electronic, with no zero-point energy unless they say so. PET-MAD ran with D3 dispersion. The slab is Rh120, with its lowest 60 atoms held, in a cell of 1.78 nm² by 27.5 Å, with a dipole correction. Its k-mesh is 2×2 shifted for structures and 2×2 shifted for energies, which are extrapolated from a Gaussian smearing of 0.2 eV. Each energy had a search for lower electronic states. rev-vdW-DF2's also tested for a magnet, and the other methods have spin only where it found one. In a bond or a structure the slab's atoms are marked (s) and the layer's (l), and z is from the slab's highest atom under the layer alone. Atoms count as bonded within 1.22 times the sum of their covalent radii plus 0.1 Å, and hollows of different stacking aren't told apart. Wavenumbers are with the slab held still, so by the reduced mass the stretch of a bond to one of its atoms is too low, by up to about half where that atom is much the lighter. The layer is held still too, so the stretch of a heavy atom's bond to one of its light atoms can be several times too low. The layer serves as the surface. Its atoms stay near their places in the lowest arrangement found in which all touch the slab, and none of the slab's moves by over about 1.8 Å. Each energy is taken against that layer alone. Whatever the equation names is added to the whole layer. Whether such a layer would form, or last at a process's temperature, isn't tested here. Each reactant and product is at its lowest found, in a cell of its own with the whole layer.", "the_layer_alone_in_rev-vdW-DF2": {"copies_by_their_bonds": {"Si to 5 Rh": 8}, "contacts_of_bonding_length_between_copies": {"Si–Si": 6}}, "search": "The learned potential PET-MAD began 18 scans and 40 guesses with the bonds half made, and refined the lowest. DFT tried 3 of its lowest paths, and a lower one may exist. Moves between sites are taken to be faster than the step.", "known_errors": ["Against 15 barriers of small molecules on Ru, Rh, Ir and NiAl, derived from measurements (three are those of functionals that match molecular beams, one of them RPBE), the mean absolute error was 0.41 eV (46% of the mean size) in rev-vdW-DF2, 0.50 (55%) in r²SCAN+rVV10, 0.35 (39%) in optB88-vdW and 0.16 (18%) in RPBE. On average rev-vdW-DF2 put the 7 from the gas 0.56 eV (77%) too low, the 5 splittings on the surface 0.29 eV (31%) too low and the 3 recombinations 0.28 eV (22%) too high. In rev-vdW-DF2, 29 differences between them of over 0.2 eV (0.87 on average) were 58% off, and 86% had the right sign. So rev-vdW-DF2 missed our pass mark (0.2 eV and 25%, with differences under 50% off and 85% right in sign). RPBE met it. Trends between faces are barely tested. No measured case had a halogen, a precursor or a large ligand, or was on Mo or a silicide.", "In all 26 whole reactions that were checked against tabulated enthalpies (of metal halides, carbonyls and RuO₄), all four methods put the way from the gaseous precursor to the film too far uphill, by a mean 1.6 to 1.9 eV a molecule (47% to 57% of the mean size). Their spread doesn't show this error, and how it's shared among the steps is unknown.", "That check is of clean faces. Among spectators only two values were checked, water's binding among O on Ru and CO's barrier to burning among O on Rh (with 0.44 of a layer, against the measured 0.5), and the mean absolute error was 0.18 eV (20% of the mean size) in rev-vdW-DF2, 0.33 (37%) in r²SCAN+rVV10, 0.18 (21%) in optB88-vdW and 0.27 (30%) in RPBE. These are too few for a pass.", "A lower arrangement may exist. A fragment that is no step's reactant has seldom had such a start.", "Of 161 random states and tops on covered faces, a search twice as long from another seed found one lower by over 0.1 eV for 29 (18%), by 1.12 eV at most, and only a higher one for 25. It found one for 1 of the 2 that had none.", "In 14 random cases with no spin in the narrower cells, VASP's r²SCAN+rVV10 gave the saddles' heights over their two ends within 0.008 eV of this program's on average (1.0% of their mean size), and 0.04 eV at worst."], "outcome": "The top is a saddle that was converged on DFT's forces, with a negative curvature along its mode. DFT relaxations from its two sides gave the structures before and after it. Those could stop at 0.05 eV/Å, so either may be a shelf and no true minimum.", "top_above_the_reactants_eV": {"covered": {"rev-vdW-DF2": 0.64, "r²SCAN+rVV10": 0.74, "optB88-vdW": 0.74, "RPBE": 0.76, "range": "0.12 eV, 17% of their mean size (0.10 eV without RPBE)"}, "clean": {"rev-vdW-DF2": 0.39, "r²SCAN+rVV10": 0.38, "optB88-vdW": 0.5, "RPBE": 0.58}}, "top_above_the_free_molecule_eV": {"covered": {"rev-vdW-DF2": -2.55, "r²SCAN+rVV10": -3.28, "optB88-vdW": -2.46, "RPBE": 0.56, "range": "3.84 eV, 174% of their mean size (0.82 eV without RPBE)", "signs": "differ, but only by RPBE's"}, "clean": {"rev-vdW-DF2": -3.12, "r²SCAN+rVV10": -3.87, "optB88-vdW": -2.96, "RPBE": 0.42}}, "rise_of_the_top_from_the_clean_face_eV": {"rev-vdW-DF2": 0.57, "r²SCAN+rVV10": 0.59, "optB88-vdW": 0.5, "RPBE": 0.14, "range": "0.45 eV, 100% of their mean size (0.09 eV without RPBE)", "signs": "agree"}, "rates": {"about": "By transition-state theory, at kT/h over the highest in free energy of the top and the two sides, with no tunnelling, diffusion or count of equivalent paths. Where two fragments meet, a constant is per site, and is to be multiplied by both coverages. The adsorbate's atoms vibrate harmonically on a rigid slab, with imaginary modes and those under 50 cm⁻¹ raised to that, which understates the entropy of what is loosely bound. They leave out the layer's own vibrations and the entropy of its arrangements. The products apart have no energy here, so no rise to them is counted.", "°C": [200, 300, 400], "forward": {"rev-vdW-DF2_zero_point_change_to_the_top_eV": -0.18, "rev-vdW-DF2_prefactor_over_the_top_at_300_°C_per_s": "3.7e+12", "log10_rate_constant_per_s": {"rev-vdW-DF2": [7.6, 8.5, 9.2], "r²SCAN+rVV10": [6.6, 7.7, 8.5], "optB88-vdW": [6.6, 7.7, 8.5], "RPBE": [6.4, 7.5, 8.3], "range": [1.2, 1.0, 0.9], "range_without_RPBE": [1.0, 0.8, 0.7]}}, "from_the_gas": {"about": "Of an ideal gas that is trapped at every collision, and then either leaves or takes this step, on 15 sites a nm².", "collisions_per_site_and_s_at_10_Pa": [4600.0, 4200.0, 3800.0], "log10_chance_per_collision": {"rev-vdW-DF2": [0.0, 0.0, 0.0], "r²SCAN+rVV10": [0.0, 0.0, 0.0], "optB88-vdW": [0.0, 0.0, 0.0], "RPBE": [-11.8, -11.1, -10.5], "range": [11.8, 11.1, 10.5], "range_without_RPBE": [0.0, 0.0, 0.0]}}}, "in_rev-vdW-DF2": {"apart": {"Rh(acac)(cod)*": "Rh to 2 Si; C to 1 Rh (×3); O to 1 Si (×2)"}, "along_the_path": {"before": {"eV_against_the_top_on_the_structures_mesh": -0.64, "parting_C2–H5_Å": 1.1, "bonded": "Rh to 2 Si; C to 1 Rh (×3); O to 1 Si (×2)"}, "top": {"eV_against_the_top_on_the_structures_mesh": 0.0, "parting_C2–H5_Å": 1.5, "bonded": "Rh to 1 Si; C to 1 Rh (×4); H to 1 Rh; O to 1 Si (×2)"}, "after": {"eV_against_the_top_on_the_structures_mesh": -0.46, "parting_C2–H5_Å": 2.31, "bonded": "Rh to 1 Si; C to 1 Rh (×4); H to 3 Rh; O to 1 Si (×2)"}}, "at_the_top": {"bonds_to_the_slab_Å": {"Rh1–Si(l)": [2.96], "C2–Rh(s)": [2.29], "H5–Rh(s)": [1.7], "C6–Rh(s)": [2.08], "O7–Si(l)": [1.73], "C8–Rh(s)": [2.23], "C10–Rh(s)": [2.1], "O15–Si(l)": [1.72]}, "own_bonds_Å": {"C2–C6": 1.5, "Rh1–O7": 2.14, "C6–O7": 1.51, "C6–C8": 1.49, "C8–C10": 1.48, "C10–C11": 1.52, "Rh1–O15": 2.12, "C10–O15": 1.5, "Rh1–C16": 2.12, "Rh1–C18": 2.12, "C16–C18": 1.41, "C18–C20": 1.52, "C20–C23": 1.54, "Rh1–C26": 2.11, "C23–C26": 1.51, "Rh1–C28": 2.13, "C26–C28": 1.41, "C28–C30": 1.52, "C16–C33": 1.51, "C30–C33": 1.54}, "bader_charge_e": -1.37, "bader_charges_e": {"Rh1": 0.58, "C2": -0.12, "C6": 0.27, "O7": -1.24, "C8": -0.1, "C10": 0.27, "C11": 0.02, "O15": -1.26, "C16": -0.07, "C18": -0.08, "C20": 0.06, "C23": 0.06, "C26": -0.07, "C28": -0.08, "C30": 0.05, "C33": 0.04}, "work_function_eV": {"the_layer_alone": 5.2, "with_it": 4.06}, "wavenumbers_cm-1": "919i 32 42 58 70 87 103 151 166 172 197 236 250 252 257 267 271 337 341 349 378 379 385 402 428 452 460 474 501 502 516 548 560 613 626 667 673 682 705 714 768 779 785 810 826 859 872 882 906 953 963 972 978 986 996 999 1019 1057 1064 1071 1097 1143 1150 1160 1169 1171 1204 1214 1226 1282 1288 1302 1316 1323 1336 1351 1358 1378 1397 1409 1411 1423 1437 1461 1462 1472 1601 2864 2883 2894 2904 2914 2921 2946 2951 2957 2960 2967 2972 2983 2994 3006 3009 3012 3013", "structure_Å": "Rh1 0.00 0.00 2.99; C2 3.71 -1.65 1.85; H3 4.41 -1.26 2.60; H4 3.20 -2.54 2.25; H5 4.27 -2.68 0.91; C6 2.71 -0.65 1.34; O7 1.33 -1.10 1.72; C8 3.07 0.76 1.63; H9 3.77 0.88 2.48; C10 2.12 1.89 1.48; C11 2.45 3.08 2.36; H12 2.33 2.79 3.43; H13 1.80 3.93 2.15; H14 3.51 3.39 2.22; O15 0.68 1.60 1.78; C16 -1.06 -1.76 3.52; H17 -0.73 -2.55 2.83; C18 -0.18 -1.41 4.56; H19 0.79 -1.93 4.59; C20 -0.64 -0.79 5.87; H21 -0.03 -1.20 6.70; H22 -1.67 -1.09 6.08; C23 -0.51 0.74 5.84; H24 -1.19 1.21 6.58; H25 0.52 1.02 6.14; C26 -0.75 1.30 4.46; H27 -0.28 2.28 4.27; C28 -1.81 0.95 3.60; H29 -2.06 1.66 2.81; C30 -2.91 -0.05 3.93; H31 -3.83 0.25 3.41; H32 -3.13 -0.01 5.01; C33 -2.54 -1.49 3.49; H34 -3.08 -2.24 4.10; H35 -2.88 -1.64 2.45; Si(l) 0.29 -1.31 0.35; Rh(s) 5.25 -1.50 0.17; Rh(s) 2.80 -0.64 -0.74; Rh(s) 4.66 1.19 0.13; Rh(s) 2.23 2.08 -0.61; Si(l) -0.27 1.52 0.35"}}, "notes": ["Rh(acac)(cod)* is bound differently on the clean face (Rh to 5 Rh; C to 1 Rh (×4); O to 1 Rh (×2); H to 1 Rh), so the two faces' values are of unlike states.", "Rh(acac)(cod)* is taken as it lands from the gas, with no full bond from its Rh to the slab. A form with one may be much lower, and may be the one in which it lands on another face.", "The two faces' tops are bound in unlike ways, so their difference includes a change of path."], "run_times": ["a search for a fragment's layers with the learned potential PET-MAD (162 atoms): 6,352 s on 16 vCPUs (Intel Xeon).", "anneals by molecular dynamics, and relaxations with a learned potential, and not DFT (128 atoms): 90 s on one shared H100.", "relaxations with a learned potential, and not DFT (128 atoms): 1 s on one shared H100.", "rev-vdW-DF2 relaxation of a slab in our DFT code, 4 runs (128 atoms): 144 to 336 s each on 16 vCPUs (AMD EPYC, Intel Xeon).", "rev-vdW-DF2 single point on a slab in our DFT code, with a search for lower electronic states, 4 runs (128 to 163 atoms): 108 to 1,119 s each on 16 vCPUs (AMD EPYC, Intel Xeon).", "a search for a fragment's poses with the learned potential PET-MAD (163 atoms): 2,866 s on 16 vCPUs (AMD EPYC).", "a search for a step's saddles with the learned potential PET-MAD (163 atoms): 1,673 s on 16 vCPUs (AMD EPYC).", "rev-vdW-DF2 search for a saddle and its ends in our DFT code, with the learned potential PET-MAD choosing the steps (163 atoms): 3,366 s on 16 vCPUs (AMD EPYC).", "r²SCAN+rVV10 single point on a slab in our DFT code, with a search for lower electronic states, 2 runs (128 to 163 atoms): 305 to 350 s each on 16 vCPUs (AMD EPYC).", "optB88-vdW single point on a slab in our DFT code, with a search for lower electronic states, 2 runs (128 to 163 atoms): 135 to 466 s each on 16 vCPUs (AMD EPYC, Intel Xeon).", "RPBE single point on a slab in our DFT code, with a search for lower electronic states, 2 runs (128 to 163 atoms): 92 to 199 s each on 16 vCPUs (AMD EPYC, Intel Xeon).", "rev-vdW-DF2 force constants of an adsorbate by finite differences in our DFT code, 6 runs (163 atoms): 1,663 to 5,876 s each on 16 vCPUs (AMD EPYC, Intel Xeon)."]}